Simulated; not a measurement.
{"formula": "BAs", "crystal": "BAs", "space_group": "F-43m", "property": "how much a point defect lowers the lattice thermal conductivity", "of": {"defect": "P between the atoms", "charge": -1, "unpaired_electrons": 0, "masses_amu": {"P": 31.0}, "1e20_per_cm3_as_percent_of_the_atoms": 0.14}, "series": ["Defects between the atoms in BAs, at a charge of −1, as scatterers of heat", "P between the atoms in BAs, at each charge, as a scatterer of heat", "P between the atoms in different crystals, at a charge of −1, as a scatterer of heat"], "method": {"programs": "VASP 6.6.1 for the forces, phono3py 4.13 for three-phonon scattering and the Boltzmann equation, FourPhonon 1.3 for four-phonon scattering, and our own scripts for the sum over the three lowest branches, isotope scattering (by Tamura's formula), relaxations, force constants and T-matrix", "steps": ["The defect's spin and starting structure were taken from a separate search of ours in VASP, among several structures. By that search's energies in r²SCAN, set against HSE06's band edges, this is its stable charge for Fermi levels from 1.18 to 1.83 eV above the valence-band top, in a gap of 1.83 eV.", "It was relaxed in r²SCAN in supercells of 64 and 216 sites, and from r²SCAN's structure in HSE06 and in PBEsol in 64, each at that method's own lattice constants, in a uniform background charge. Since one k-point can distort a defect in the small supercell, r²SCAN relaxed it there with 4 symmetric ones, and the force that one alone then leaves was taken out of the other two methods' relaxations. Its distances and stretching constants are given for the large supercell in r²SCAN, and for the small one in the other two.", "In each of those, force constants were calculated for the guest and its first neighbours, and for any far-moved or spin-bearing atoms and their neighbours, by moves of ±0.02 Å, with symmetry used for equivalent atoms. In r²SCAN's small supercell that was done for the nearest 19 atoms, out to about the second neighbours, and every method takes the outer ones' part from there. HSE06 and PBEsol take the change from the small supercell to the large one from r²SCAN. Further out, to about 9 Å, the change in the force constants comes from the defect's strain and the pure crystal's third-order constants.", "Each phonon's rate of scattering is the T-matrix's, which holds to all orders for one defect in an endless crystal (after Mingo and others, 2010). It's averaged over the defect's orientations, multiplied by the concentration, and added to the phonon's other rates. A rate that is given for a frequency is a weighted mean over the phonons within about 12% of it, each scaled to it as the fourth power (or within about 20% and as the square, for the pure crystal's). So near a sharp resonance it can be far from the rate at that very frequency. Mass and bonds interfere, so their separate parts don't add up to the whole. A resonance here is a frequency at which one scattering channel's phase shift rises through an odd multiple of π/2, where that channel scatters as strongly as it can. It may be sharp or very broad, and is counted only if the shift goes on by at least 0.1π before it falls back. The shifts are found with the crystal's spectrum smoothed over about 0.2% of its highest frequency, so a resonance that needs a sharper feature of that spectrum, such as a flat band's edge, isn't counted. In 200 tests on coarser grids of frequencies and wavevectors, 96% gave the same result within 3%. In the others the lowest resonance moved by up to 60%, or was found on only one grid.", "The pure crystal was relaxed in each method, at 0 K and with no thermal expansion. HSE06's was relaxed in r²SCAN with the hybrid's change in the forces and stress added, as found in a supercell of 64 atoms.", "Its harmonic force constants come from moving each atom by ±0.02 Å, in r²SCAN in a supercell of 216 atoms. HSE06's and PBEsol's are those, plus the method's own difference from r²SCAN in 64 atoms. Each supercell has one k-point, away from Γ, and a cutoff of 420 eV. The dipoles' long-range part has VASP's Born charges in PBEsol, and the electronic permittivity in r²SCAN from our DFT code.", "Its third- and fourth-order constants were fitted to the forces in small, randomly shaken supercells, in r²SCAN and in PBEsol. HSE06 has no fit of its own. It takes r²SCAN's, with the third order multiplied by 1.04, the ratio of the two methods' cubic forces in one shaken supercell.", "The conductivity is the lattice's alone, with three-phonon, four-phonon and natural isotope scattering, and is a mean over directions unless one is named. Relaxation times were summed over a mesh of 29,791 wavevectors, except in the three lowest branches, which our own script summed over 6,000 distinct ones that crowd towards Γ. There the three- and four-phonon rates are interpolated, with the three-phonon ones near Γ calculated on meshes two and four times as fine. For longer waves than were calculated, both are taken to fall as the square of the frequency. What the full solution of the Boltzmann equation adds to the relaxation times' result was taken from a mesh of 9,261 wavevectors, and the tunnelling between branches was added."], "known_error": "This method missed our pass mark against measurements at 300 K. For 11 impurities that give few free carriers, r²SCAN's added thermal resistivity is typically off by a factor of 1.6, either way, where the mark was 1.5. The worst three are off by 2.5 to 3, and the conductivity itself typically by 22%. Of 21 pairs of their samples that differ clearly, 15 are in the right order. A twelfth impurity gave no result. No interstitial is in that check. It's much worse for dopants that give free carriers. For five in Si, 3C-SiC and GaN, the measured added resistivity is typically four times r²SCAN's, and can be far more, probably because the carriers' own scattering is left out. So these values aren't those of a crystal with that many free carriers. The change in the force constants is cut off beyond the nearest atoms, in every method alike. Against r²SCAN's own forces for a frozen sound wave, on ten dopants, that put the bonds' part of the scattering off by about 10% in the middle of the acoustic band, and by a typical factor of 1.5 (2.7 at worst) at the lowest frequencies tested, either way. Against published calculations of 12 defects, r²SCAN's added resistivity is within 40% for nine. For three shallow dopants it's about two to four times smaller than theirs, which we haven't explained."}, "results": {"r²SCAN": {"mean_conductivity_at_300_K_without_free_carriers_W_per_m_K": {"pure": 1450, "1e17 per cm³": 1400, "1e18 per cm³": 1110, "1e19 per cm³": 435, "1e20 per cm³": 119, "1e21 per cm³": 45.1}, "defects_per_cm3_that_lower_it_by": {"a tenth": 3.6e+17, "half": 3.7e+18}, "with_1e20_defects_per_cm3": {"fall_at_300_K_percent": 92, "added_thermal_resistivity_at_300_K_m_K_per_kW": 7.7, "conductivity_at_300_K_with_part_of_the_scattering_W_per_m_K": {"the change of the bonds alone, as if the guest had no mass": 123}, "other_conductivities_W_per_m_K": {"at 200 K": {"pure": 2620, "with_defects": 169}, "at 400 K": {"pure": 882, "with_defects": 97.4}, "at 600 K": {"pure": 435, "with_defects": 77.0}, "with boundaries that limit free paths to 20 nm, at 300 K": {"pure": 24.7, "with_defects": 16.5}, "with boundaries that limit free paths to 100 nm, at 300 K": {"pure": 111, "with_defects": 37.5}, "with boundaries that limit free paths to 1000 nm, at 300 K": {"pure": 617, "with_defects": 67.0}}, "below_which_half_of_the_heat_is_carried_by_relaxation_times_at_300_K": {"frequency_THz": {"pure": 5.7}, "free_path_nm": {"pure": 870}}, "mean_scattering_rates_of_phonons_at_300_K_per_ns": {"1.5 THz": {"by_the_defects": 0.42, "by_their_bonds_alone": 0.36, "in_the_pure_crystal": 3.8}, "2 THz": {"by_the_defects": 1.6, "by_their_bonds_alone": 1.3, "in_the_pure_crystal": 7.9}, "3 THz": {"by_the_defects": 19, "by_their_bonds_alone": 16, "in_the_pure_crystal": 8.1}, "4 THz": {"by_the_defects": 110, "by_their_bonds_alone": 93, "in_the_pure_crystal": 4.7}, "6 THz": {"by_the_defects": 80, "by_their_bonds_alone": 73, "in_the_pure_crystal": 3.8}, "8 THz": {"by_the_defects": 79, "by_their_bonds_alone": 76, "in_the_pure_crystal": 9.2}}}, "lowest_resonance": {"frequency_THz": 3.8}, "the_guest's_neighbours": [{"to": "1 B", "distance_Å": 1.88, "stretching_constant_eV_per_Å2": 13.9}, {"to": "1 B", "distance_Å": 1.91, "stretching_constant_eV_per_Å2": 11.6}, {"to": "1 As", "distance_Å": 2.1, "stretching_constant_eV_per_Å2": 20.2}, {"to": "1 As", "distance_Å": 2.63, "stretching_constant_eV_per_Å2": 3.2}, {"to": "1 As", "distance_Å": 2.7, "stretching_constant_eV_per_Å2": 3.3}], "principal_stiffnesses_against_moving_that_atom_alone_eV_per_Å2": {"P": [9.6, 23.5, 30.8]}}, "HSE06": {"mean_conductivity_at_300_K_without_free_carriers_W_per_m_K": {"pure": 1620, "1e17 per cm³": 1570, "1e18 per cm³": 1230, "1e19 per cm³": 470, "1e20 per cm³": 128, "1e21 per cm³": 48.9}, "defects_per_cm3_that_lower_it_by": {"a tenth": 3.4e+17, "half": 3.5e+18}, "with_1e20_defects_per_cm3": {"fall_at_300_K_percent": 92, "added_thermal_resistivity_at_300_K_m_K_per_kW": 7.2, "conductivity_at_300_K_with_part_of_the_scattering_W_per_m_K": {"the change of the bonds alone, as if the guest had no mass": 133}, "other_conductivities_W_per_m_K": {"at 200 K": {"pure": 2810, "with_defects": 185}, "at 400 K": {"pure": 1010, "with_defects": 105}, "at 600 K": {"pure": 505, "with_defects": 83.0}, "with boundaries that limit free paths to 20 nm, at 300 K": {"pure": 25.3, "with_defects": 17.0}, "with boundaries that limit free paths to 100 nm, at 300 K": {"pure": 114, "with_defects": 39.4}, "with boundaries that limit free paths to 1000 nm, at 300 K": {"pure": 657, "with_defects": 71.5}}, "below_which_half_of_the_heat_is_carried_by_relaxation_times_at_300_K": {"frequency_THz": {"pure": 5.8}, "free_path_nm": {"pure": 960}}, "mean_scattering_rates_of_phonons_at_300_K_per_ns": {"1.5 THz": {"by_the_defects": 0.36, "by_their_bonds_alone": 0.3, "in_the_pure_crystal": 3.2}, "2 THz": {"by_the_defects": 1.4, "by_their_bonds_alone": 1.1, "in_the_pure_crystal": 6.8}, "3 THz": {"by_the_defects": 15, "by_their_bonds_alone": 13, "in_the_pure_crystal": 7.6}, "4 THz": {"by_the_defects": 110, "by_their_bonds_alone": 88, "in_the_pure_crystal": 4.7}, "6 THz": {"by_the_defects": 80, "by_their_bonds_alone": 73, "in_the_pure_crystal": 3.5}, "8 THz": {"by_the_defects": 78, "by_their_bonds_alone": 75, "in_the_pure_crystal": 8.4}}}, "lowest_resonance": {"frequency_THz": 3.9}, "the_guest's_neighbours": [{"to": "1 B", "distance_Å": 1.87, "stretching_constant_eV_per_Å2": 14.6}, {"to": "1 B", "distance_Å": 1.91, "stretching_constant_eV_per_Å2": 12.1}, {"to": "1 As", "distance_Å": 2.09, "stretching_constant_eV_per_Å2": 20.8}, {"to": "1 As", "distance_Å": 2.59, "stretching_constant_eV_per_Å2": 3.8}, {"to": "1 As", "distance_Å": 2.65, "stretching_constant_eV_per_Å2": 4.0}], "principal_stiffnesses_against_moving_that_atom_alone_eV_per_Å2": {"P": [10.1, 24.2, 31.8]}}, "PBEsol": {"mean_conductivity_at_300_K_without_free_carriers_W_per_m_K": {"pure": 1250, "1e17 per cm³": 1220, "1e18 per cm³": 996, "1e19 per cm³": 413, "1e20 per cm³": 116, "1e21 per cm³": 42.2}, "defects_per_cm3_that_lower_it_by": {"a tenth": 4.3e+17, "half": 4.4e+18}, "with_1e20_defects_per_cm3": {"fall_at_300_K_percent": 91, "added_thermal_resistivity_at_300_K_m_K_per_kW": 7.9, "conductivity_at_300_K_with_part_of_the_scattering_W_per_m_K": {"the change of the bonds alone, as if the guest had no mass": 120}, "other_conductivities_W_per_m_K": {"at 200 K": {"pure": 2250, "with_defects": 165}, "at 400 K": {"pure": 770, "with_defects": 94.5}, "at 600 K": {"pure": 382, "with_defects": 74.3}, "with boundaries that limit free paths to 20 nm, at 300 K": {"pure": 24.3, "with_defects": 16.1}, "with boundaries that limit free paths to 100 nm, at 300 K": {"pure": 108, "with_defects": 36.3}, "with boundaries that limit free paths to 1000 nm, at 300 K": {"pure": 569, "with_defects": 64.0}}, "below_which_half_of_the_heat_is_carried_by_relaxation_times_at_300_K": {"frequency_THz": {"pure": 5.4}, "free_path_nm": {"pure": 840}}, "mean_scattering_rates_of_phonons_at_300_K_per_ns": {"1.5 THz": {"by_the_defects": 0.57, "by_their_bonds_alone": 0.49, "in_the_pure_crystal": 3.5}, "2 THz": {"by_the_defects": 2.3, "by_their_bonds_alone": 1.9, "in_the_pure_crystal": 7.3}, "3 THz": {"by_the_defects": 34, "by_their_bonds_alone": 27, "in_the_pure_crystal": 6.9}, "4 THz": {"by_the_defects": 110, "by_their_bonds_alone": 91, "in_the_pure_crystal": 4.9}, "6 THz": {"by_the_defects": 81, "by_their_bonds_alone": 74, "in_the_pure_crystal": 4.0}, "8 THz": {"by_the_defects": 76, "by_their_bonds_alone": 76, "in_the_pure_crystal": 11}}}, "lowest_resonance": {"frequency_THz": 3.6}, "the_guest's_neighbours": [{"to": "1 B", "distance_Å": 1.87, "stretching_constant_eV_per_Å2": 14.0}, {"to": "1 B", "distance_Å": 1.92, "stretching_constant_eV_per_Å2": 11.3}, {"to": "1 As", "distance_Å": 2.12, "stretching_constant_eV_per_Å2": 18.2}, {"to": "1 As", "distance_Å": 2.58, "stretching_constant_eV_per_Å2": 3.8}, {"to": "1 As", "distance_Å": 2.65, "stretching_constant_eV_per_Å2": 3.8}], "principal_stiffnesses_against_moving_that_atom_alone_eV_per_Å2": {"P": [9.3, 21.5, 28.8]}}}, "agreement": "At 300 K, 1e20 of these defects per cm³ lower the mean conductivity by 92% in r²SCAN, 92% in HSE06 and 91% in PBEsol. So the methods agree closely on the added resistivity, whose largest value is 1.09 times the smallest. The lowest resonance is at 3.8 THz in r²SCAN, 3.9 THz in HSE06 and 3.6 THz in PBEsol.", "structure": {"host": {"cell_in_Å": {"r²SCAN": {"a": 4.787}, "HSE06": {"a": 4.768}, "PBEsol": {"a": 4.778}}, "sites_in_r²SCAN": [["B", "4a", 0.0, 0.0, 0.0], ["As", "4c", 0.25, 0.25, 0.25]], "starting_structure": "a measured one from the Crystallography Open Database"}, "the_guest's_place_in_r²SCAN_as_fractions_of_the_cell": [0.174, 0.819, 0.538], "nearby_atoms_in_r²SCAN_in_Å_from_the_guest_with_x_along_a_and_y_in_the_plane_of_a_and_b": [["P", 0.0, 0.0, 0.0], ["B", -0.88, -1.6, -0.44], ["B", 1.6, 0.91, -0.53], ["As", 0.71, -0.01, 1.97], ["As", -2.12, -0.35, -1.52], ["As", 0.38, 2.18, -1.55], ["B", -0.94, 0.96, 2.56], ["B", -0.85, 0.89, -2.65], ["As", -1.96, 1.99, 1.03], ["As", 0.38, -2.78, -1.47], ["As", 2.82, -0.34, -1.5], ["B", -3.21, 0.84, -0.19], ["B", -0.8, 3.24, -0.2], ["B", 1.66, -1.67, 2.47], ["B", 1.58, -1.55, -2.63], ["As", 2.67, 1.98, 0.98], ["As", -1.97, -2.67, 0.99]]}, "notes": {"on all the methods": ["These values are for this defect alone, spread at random, with no clusters or precipitates. The higher concentrations may be far more than the crystal can dissolve.", "A charged defect comes with free carriers or with other defects that balance its charge, and their own scattering is left out, as is any heat that carriers conduct. For a shallow dopant, the free carriers can scatter more than the dopant does.", "Spin–orbit coupling is left out.", "In r²SCAN, the added resistivity at 1e20 per cm³ changes by 4.7% without the finest mesh of wavevectors, by relaxation times, and by 2.2% if the second neighbours' own force constants come from the strain alone.", "In the small supercell, one k-point leaves a force of up to 0.15 eV/Å in r²SCAN on the structure that was relaxed with several. So the defect feels its periodic images strongly there, and the other methods' differences from r²SCAN are less sure.", "The pure crystal's own force constants and scattering rates were calculated once beforehand, in 80 core-hours, which the runs below leave out.", "VASP prints its BRMIX warning once in a charged cell's first, rough run, since that starts from neutral atoms' density. That one is harmless."]}, "run_times": ["r²SCAN relaxation in VASP, 2 runs (65 to 217 atoms): 273 to 873 s each on 32 vCPUs (AMD EPYC).", "r²SCAN relaxation in VASP (65 atoms): 47 s on 16 vCPUs (Intel Xeon).", "r²SCAN force constants in VASP (65 atoms): 2,659 s on 16 vCPUs (AMD EPYC).", "the change in the force constants, and the supercell's stability, 8 runs: 1 to 2 s each on 4 vCPUs (AMD EPYC, Intel Xeon).", "r²SCAN force constants in VASP, 7 runs (217 atoms): 872 to 1,409 s each on 32 vCPUs (AMD EPYC, Intel Xeon).", "the T-matrix, and the Boltzmann equation in phono3py, 3 runs: 286 to 387 s each on 16 vCPUs (AMD EPYC, Intel Xeon).", "the scattering's phase shifts, for any resonances, 3 runs: 65 to 90 s each on 16 vCPUs (AMD EPYC).", "HSE06 relaxation in VASP (65 atoms): 252 s on 16 vCPUs (AMD EPYC).", "HSE06 force constants in VASP, 2 runs (65 atoms): 2,170 to 2,650 s each on 16 vCPUs (AMD EPYC).", "PBEsol relaxation in VASP (65 atoms): 50 s on 16 vCPUs (Intel Xeon).", "PBEsol force constants in VASP (65 atoms): 510 s on 16 vCPUs (AMD EPYC)."]}